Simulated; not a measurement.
{"formula": "La2Au4ZnSi3", "space_group": "P-4m2", "property": "orbital make-up of the electronic states", "method": {"name": "r²SCAN, with Löwdin's projections of the states", "program": "our DFT code", "known_error": "In our tests on 61 crystals, our DFT code and VASP agreed within 0.05 eV on a centre and 1 point on a share nine times in ten, but another choice of orbitals often changes a share by 10 to 60% of itself, and typically moves a centre by 0.1 eV, or by 0.3 for an early metal's d and 0.7 for a metal's p."}, "notes": ["Our DFT code projects the states on free atoms' orbitals, made orthogonal by Löwdin's method, and our own script averages over energy, so counts and shares are approximate.", "A shell's centre is the mean energy of the middle 80% of its filled states, over all its element's atoms, and its marks are the means around their 10% and 90% points. Its count includes its share of the bonds, so a formally empty shell has one too.", "In our tests against measurement (in arXiv:1505.05245 and arXiv:2007.11150), r²SCAN put the d states of Zn and Cd 1.6 to 3.2 eV too high.", "Energies are from the Fermi level, and states are counted down to −12 eV, or −17 for La 5d, Zn 3d and Si 3p. A shell may have gaps between its marks, so its centre is a mean and needn't be a level. Weight in a distant band can pull a mark far out, and the centre too.", "Densities of states are of both spins, and are converged to about 5%, except beside narrow peaks and in dips. Those at the Fermi level are averaged over about 0.1 eV, so beside a steep edge they take in its tail.", "The rest of the states lies in shells that aren't named, such as most elements' outer s, or in no orbital, as between the atoms. Most metals' empty p shells aren't projected on, so their neighbours' counts and shares take in part of that weight.", "The d shell of La is wide enough to take in part of the neighbours' states, so its weight in the filled states and at the Fermi level can be too high.", "The f shell of La is empty in the free atom, so its count is mixed in from other states, and its weight in the filled states and at the Fermi level depends much on the projection.", "These states are calculated without spin–orbit coupling, which would split Au 5d."], "structure": {"cell": {"a": 4.372, "c": 10.355}, "sites": [["La", "2g", 0, 0.5, 0.2478], ["Au", "1a", 0, 0, 0], ["Au", "1b", 0.5, 0.5, 0], ["Au", "2g", 0, 0.5, 0.6294], ["Zn", "1c", 0.5, 0.5, 0.5], ["Si", "1d", 0, 0, 0.5], ["Si", "2g", 0, 0.5, 0.8667]], "relaxed_in": "r²SCAN", "starting_structure": "a calculated one from the Alexandria database"}, "values": {"filled_shells": {"La 5d": {"electrons_per_atom": 2.3, "centre_eV": -2.7, "lower_mark_eV": -7.8, "upper_mark_eV": -0.3}, "La 4f": {"electrons_per_atom": 0.2, "centre_eV": -2.1, "lower_mark_eV": -6.2, "upper_mark_eV": -0.2}, "Au 5d": {"electrons_per_atom": 9.5, "centre_eV": -5.54, "lower_mark_eV": -7.0, "upper_mark_eV": -3.8}, "Zn 3d": {"electrons_per_atom": 10.0, "centre_eV": -7.61, "lower_mark_eV": -7.8, "upper_mark_eV": -6.3}, "Si 3p": {"electrons_per_atom": 3.1, "centre_eV": -3.51, "lower_mark_eV": -6.9, "upper_mark_eV": -0.7}}, "states_at_the_fermi_level_per_eV_per_atom": 0.36, "mean_states_per_eV_per_atom_in_ranges_from_the_fermi_level": {"−1.5 to 0 eV": 0.45, "−0.3 to 0 eV": 0.37, "0 to 0.3 eV": 0.33, "0 to 1.5 eV": 0.3}, "shares_at_the_fermi_level_percent": {"La 5d": 37, "Si 3p": 25, "Au 5d": 10, "La 4f": 6, "the rest": 22}, "states_at_the_fermi_level_per_eV_per_atom_of_its_element": {"La 5d": 0.66, "La 4f": 0.1, "Au 5d": 0.094, "Zn 3d": 0.009, "Si 3p": 0.3}}, "ground_state": {"method": "r²SCAN", "program": "our DFT code", "energy_above_hull_meV_per_atom": 0, "magnetic_order": "none"}, "notes_on_the_results": {"notes": ["Within 1.5 eV of the Fermi level the density of states, per eV and atom and averaged over about 0.1 eV, is highest (0.56) at −1.25 eV. It stays above half of that from −2.78 to +0.68 eV, which reaches beyond those 1.5 eV. Within 1.5 eV of the Fermi level it is lowest (0.21) at +1.00 eV."]}, "run_times": {"this_property": ["Our DFT code, r²SCAN single point with density of states (10 atoms, 256 k-points, 1,575-point k-mesh for the density of states): 27 s on 16 vCPUs (AMD EPYC)."]}}